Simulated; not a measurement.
{"formula": "NdCo12B6", "space_group": "R-3m", "property": "Bader charges", "method": {"name": "r²SCAN, with Bader's analysis of the density", "program": "our DFT code", "known_error": "In our tests on ten compounds of lanthanides with 4f in the core, our DFT code's charge on the lanthanide was 0.03 to 0.08 e higher than VASP's, and no other element's differed by more."}, "notes": ["Sites are numbered by element in the order of the structure's list, and are given only where an element's atoms differ by 0.05 e or more.", "A Bader charge is not an oxidation state: in a salt it's usually smaller, and in an alloy it also counts how the atoms share the space.", "Our own script averages the atoms' charges, and gives any maximum of the density on a bond between two like atoms of a non-metal or metalloid to those atoms.", "Electrons between the atoms, as in an electride, count as an atom's unless the density has a maximum there.", "The remaining notes are on the crystal's structure and ground state.", "Nd is calculated as trivalent, with its 4f electrons held in the core, so their moment and levels are left out. Its PAW file is pslibrary's, regenerated with an added f projector that was set by agreement with VASP.", "r²SCAN can give a metal moments that are too large, or that the real one lacks, and can choose the wrong order."], "structure": {"cell": {"a": 9.386, "c": 7.391}, "sites": [["Nd", "3a", 0, 0, 0], ["Co", "18g", 0.3666, 0, 0.5], ["Co", "18h", 0.0914, 0.9086, 0.3694], ["B", "18h", 0.1479, 0.8521, 0.6227]], "relaxed_in": "r²SCAN", "starting_structure": "a calculated one from the Materials Project"}, "values": {"mean_charges_e": {"Nd": 1.7, "Co": 0.05, "B": -0.39}, "charges_of_unlike_sites_e": {"Co1": -0.02, "Co2": 0.12}, "mean_basin_volumes_Å3": {"Nd": 17.6, "Co": 10.3, "B": 7.8}}, "ground_state": {"method": "r²SCAN", "program": "our DFT code", "energy_above_hull_meV_per_atom": 0, "magnetic_order_without_4f_moments": "ferromagnetic"}, "run_times": {"this_property": ["Our DFT code, r²SCAN single point with Bader charges (19 atoms, 1,024 k-points, spin-polarised): 1.9 min on 16 vCPUs (AMD EPYC)."]}}